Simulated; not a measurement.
{"molecule": "SiMe2(NEt2)", "what": "The cross section and rate for the ionisation of (diethylamido)dimethylsilicon by electrons, with its polarisability, in the gas", "formula": "C6H16NSi", "ligands": {"Me": "methyl", "NEt2": "diethylamido"}, "about": "Each species is calculated as one molecule in vacuum, in its lowest form found. Molecules are chosen to fill series, and some have never been made.", "series": ["The ions of MMe2(NEt2), in the gas", "The ions of Si(NEt2)X2, in the gas", "The ions of SiMe2X, in the gas", "The ions of SiMeₙ(NEt2), in the gas"], "method": {"structure": "The lowest form found of the neutral, a doublet, from starts that the learned potential OrbMol-v2 proposed. It was relaxed in ωB97X-D3(BJ), in PySCF.", "cross_section": "The binary-encounter-Bethe (BEB) model of Kim and Rudd (Phys. Rev. A 50, 3954), a formula with no fitted constant, on the binding and kinetic energies of Hartree–Fock orbitals from PySCF 2.15.1. Those are in def2-TZVP. The level with the largest share (97%) of the orbital that ωB97X-D3(BJ)'s ion lacks is moved to ωB97M-V's vertical ionisation energy, as is any that lies above that, and the others keep Hartree–Fock's energies, which are often too deep. The rates depend strongly on those levels, so they're rougher than the peak. It's the total over all the ions that a collision gives, but leaves out excitation followed by autoionisation. Orbitals of like energies are listed together. Atoms beyond Ne have that basis uncontracted, and SBKJC core potentials, after Huo and Kim (Chem. Phys. Lett. 319, 576). Ionisation from those cores is left out.", "on_G₀W₀'s_levels": "The same sum, on ωB97X-D3(BJ)'s orbitals in that basis, with their binding energies from PySCF's G₀W₀ (density-fitted, by analytic continuation), and with no level moved. Each estimates a band of the photoelectron spectrum, without spin–orbit coupling, though beyond about 20 eV a real band often breaks up into satellites. Levels that DFT puts deeper than 40 eV only keep DFT's energies, and are marked so. A level's make-up is Löwdin's, in the free atoms' orbitals. Each spin has levels of its own, which only roughly stand for the ion's multiplets.", "dipole_and_polarisability": "ωB97M-V without its VV10 term, in PySCF, with all electrons in x2c-TZVPPall and diffuse functions. The polarisability is the electronic part alone, from the dipole in small static fields."}, "checks_against_measurements": ["On 13 measured peak cross sections of main-group molecules (etchants, CO2 and halides of Si, Ga, Ge and Sn), BEB on Hartree–Fock's levels is off by a mean of 1.54 Å² (20.6%), and it misses the limits that were set beforehand (20% in values, 50% in their differences, and 85% of those with the right sign). Its mean signed error is -9.8%, and its largest is 3.71 Å². Its differences between related molecules are 38% off, and 10 of the 11 that are clearly not zero have the right sign. On those 13, BEB on G₀W₀'s levels is off by 22.7%, and misses the limits too. On 7 more (alcohols, oxides of nitrogen and C2H2), which are too few to judge, the two are off by 12.5% and 20.6%, or 16.1% and 19.5% with a rough value for SiMe4.", "The rates, and the cross sections away from the peak, aren't checked.", "On 240 measured photoelectron bands up to 20 eV, of 50 small closed-shell molecules with no metal (matched in order), G₀W₀ is off by a mean of 0.24 eV (1.6%) and at most 1.0 eV, which passes the limit of 3% that was set beforehand. On 58 measured first bands of closed shells, many with heavy atoms, G₀W₀ is off by a mean of 0.15 eV (1.3%) and at most 0.5 eV, which passes the limit of 3% that was set beforehand. Radicals' aren't checked.", "On 16 measured polarisabilities (of hydrides, halides, three metallocenes and OsO4), ωB97M-V is off by a mean of 0.31 Å³ (3.6%), which passes the limit of 6% that was set beforehand, as do its trends. It had no case like this one, so this counts as unchecked."], "vertical_ionisation_energy_eV": {"ωB97M-V": 6.22, "PBE0-D3(BJ)": 6.32, "r²SCAN-D4": 6.29, "B2GP-PLYP-D3(BJ)": 6.23, "CCSD(T)": 6.26}, "Hartree–Fock_orbitals_[binding_eV,kinetic_eV,electrons]": [[7.5, 26.5, 1, "moved to the ionisation energy"], [9.4, 41.2, 1], [10.4, 36.8, 1], [11.5, 28.5, 1], [11.8, 29.0, 1], [12.3, 34.7, 2], [13.0, 31.6, 2], [13.6, 29.7, 2], [13.9, 30.7, 4], [14.6, 26.3, 5], [15.0, 27.2, 4], [15.3, 27.6, 3], [16.0, 26.3, 3], [16.5, 22.5, 1], [17.3, 28.5, 2], [18.5, 26.9, 2], [21.6, 35.2, 2], [23.2, 35.1, 2], [25.0, 33.0, 2], [25.6, 32.4, 2], [26.3, 35.8, 2], [27.8, 36.2, 2], [32.5, 44.8, 2], [305.4, 435.9, 12], [422.5, 601.8, 2]], "BEB_cross_section_Å²": {"8 eV": 0.416, "10 eV": 0.872, "12 eV": 1.45, "15 eV": 3.09, "20 eV": 7.94, "30 eV": 15.1, "50 eV": 20.9, "70 eV": 22.1, "100 eV": 21.4, "200 eV": 16.8, "500 eV": 9.73, "1000 eV": 5.87}, "its_peak": {"eV": 72, "Å²": 22.1}, "BEB_rate_coefficient_for_Maxwellian_electrons_m³_per_s": {"kT = 2 eV": {"value": 1.2e-15, "with_the_methods'_highest_and_lowest_ionisation_energies": [1.1e-15, 1.2e-15]}, "kT = 3 eV": {"value": 6e-15, "with_the_methods'_highest_and_lowest_ionisation_energies": [5.8e-15, 6e-15]}, "kT = 5 eV": {"value": 3.2e-14, "with_the_methods'_highest_and_lowest_ionisation_energies": [3.1e-14, 3.2e-14]}, "kT = 10 eV": {"value": 1.5e-13, "with_the_methods'_highest_and_lowest_ionisation_energies": [1.5e-13, 1.5e-13]}}, "on_G₀W₀'s_levels": {"G₀W₀_levels_[binding_eV,kinetic_eV,electrons,make-up]": [[6.7, 27.0, 1, "44% Si 3p, 21% N 2p"], [8.5, 41.0, 1, "63% N 2p"], [9.3, 37.9, 1, "50% N 2p"], [10.8, 29.2, 1, "68% C 2p"], [11.0, 29.6, 1, "68% C 2p"], [11.5, 35.5, 2, "41% C 2p, 27% H 1s"], [12.3, 31.9, 2, "48% C 2p, 44% H 1s"], [12.8, 30.6, 2, "55% C 2p, 32% H 1s"], [13.1, 31.4, 4, "62% C 2p, 32% H 1s"], [13.8, 26.9, 5, "59% C 2p, 36% H 1s"], [14.1, 28.9, 4, "61% C 2p, 28% H 1s"], [14.3, 26.7, 3, "59% C 2p, 29% H 1s"], [14.9, 27.7, 2, "64% C 2p, 25% H 1s"], [15.1, 23.5, 2, "57% C 2p, 22% H 1s"], [16.0, 29.2, 2, "55% C 2p, 20% N 2p"], [16.9, 27.6, 2, "47% C 2p, 20% H 1s"], [19.3, 35.8, 2, "29% H 1s, 24% C 2s"], [20.8, 36.2, 2, "36% C 2s, 31% H 1s"], [22.0, 33.9, 2, "52% C 2s, 38% H 1s"], [22.5, 33.8, 2, "48% C 2s, 34% H 1s"], [23.0, 35.8, 2, "44% C 2s, 27% H 1s"], [24.3, 37.2, 2, "58% C 2s, 25% H 1s"], [27.6, 45.3, 2, "40% N 2s, 29% C 2s"], [279.4, 435.5, 12, "99% C 1s", "DFT's"], [391.6, 601.4, 2, "100% N 1s", "DFT's"]], "BEB_cross_section_Å²": {"8 eV": 0.264, "10 eV": 0.813, "12 eV": 1.6, "15 eV": 3.98, "20 eV": 9.64, "30 eV": 17.6, "50 eV": 23.7, "70 eV": 24.7, "100 eV": 23.8, "200 eV": 18.5, "500 eV": 10.6, "1000 eV": 6.4}, "its_peak": {"eV": 70, "Å²": 24.7}, "BEB_rate_coefficient_for_Maxwellian_electrons_m³_per_s": {"kT = 2 eV": 1.1e-15, "kT = 3 eV": 6.6e-15, "kT = 5 eV": 3.7e-14, "kT = 10 eV": 1.8e-13}, "agreement": "Its first level, at 6.66 eV, is 7% above ωB97M-V's vertical ionisation energy. Its peak is 12% above that on Hartree–Fock's levels, and its rate at kT = 3 eV is 10% above theirs."}, "in_ωB97M-V": {"dipole_moment_D": 1.1, "mean_polarisability_Å³": 17.9}, "atoms_in_ωB97X-D3(BJ)_Å": "Si 0.000 0.000 0.000; C 1.574 -1.020 -0.191; H 1.797 -1.620 0.704; H 2.435 -0.357 -0.384; H 1.475 -1.713 -1.041; C -0.259 1.053 -1.539; H 0.567 1.774 -1.664; H -1.207 1.610 -1.515; H -0.280 0.402 -2.428; C 2.052 1.055 2.997; C 0.663 0.530 2.637; N 0.177 1.053 1.363; C -0.492 2.347 1.444; C -1.966 2.257 1.844; H 2.786 0.748 2.235; H 2.061 2.156 3.047; H 2.382 0.670 3.975; H -0.053 0.774 3.443; H 0.689 -0.571 2.589; H -0.405 2.855 0.471; H 0.054 2.982 2.164; H -2.085 1.746 2.812; H -2.416 3.259 1.930; H -2.534 1.685 1.093", "run_times": ["ωB97X-D3(BJ) relaxations of a neutral species, with its vibrations, and its single points in four functionals and with spin–orbit coupling, and its ions at that structure, its Hartree–Fock orbitals and its dipole in small fields, in PySCF (24 atoms): 1,621 s on 8 vCPUs (AMD EPYC).", "ωB97X-D3(BJ) single points of a neutral and its cation, with the neutral's Hartree–Fock orbitals and G0W0 levels, in PySCF (24 atoms): 318 s on 8 vCPUs (AMD EPYC)."]}